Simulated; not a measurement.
{"reaction": "BCl2(NHEt) → BHCl2 + HN=CHMe", "what": "β-Hydride elimination from NHEt in dichloro(ethylamino)borane, in the gas", "ligands": {"NHEt": "ethylamido"}, "about": "Each species is calculated as one uncharged molecule in vacuum, in its lowest form found, whatever its form in a real solid, liquid or vapour. Molecules are chosen to fill series, and some have never been made.", "series": ["β-Hydride elimination from NHEt in MCl2(NHEt), in the gas", "β-Hydride elimination from X in BCl2X, in the gas"], "method": {"program": "The DFT code, in Gaussian basis sets, with all electrons and scalar relativity (X2C).", "structures": "Shapes, conformers and spins were searched with the learned potential OrbMol-v2. The lowest few of each spin were then relaxed in PBE0-D3(BJ), which also gave the harmonic vibrations. That used x2c-TZVPPall on C and H, and the energies' basis on other atoms.", "energies": "Single points on those structures, each with a search for lower electronic states, in x2c-TZVPPall (quadruple zeta from K on) with added diffuse functions, and with no counterpoise correction. Open shells are unrestricted, and so is a singlet where that lowers it. Each species has the spin that is lowest in ωB97M-V, which is the main method. ωB97M(2) is a double hybrid.", "CCSD(T)": "On restricted Hartree–Fock orbitals, in x2c-TZVPPall, plus MP2's change on going to x2c-QZVPPall with added diffuse functions. Hf to Hg instead have cc-pwCVTZ-PP and cc-pwCVQZ-PP, with core potentials. The valence is correlated, with any shells just under it, and the rest is frozen. It isn't extrapolated to a complete basis.", "thermal_terms": "An ideal gas at 1 bar, of rigid rotors with PBE0-D3(BJ)'s unscaled harmonic vibrations. The entropy of modes under about 100 cm⁻¹ is damped by Grimme's formula. Only one conformer counts, so entropies and free energies of floppy molecules are rough. All the methods share these terms, and the spin–orbit shift.", "charges_and_bond_orders": "Intrinsic charges and spin populations come from the DFT code's own form of intrinsic atomic orbitals, and bond orders are Wiberg–Mayer indices in similar orbitals.", "spin_orbit_coupling": "Only degenerate radicals' first-order lowering is counted, from their PBE0 orbitals, or for a free atom from the DFT code's built-in PBE atom."}, "check_against_measurements": "This kind of step is unchecked, as the check had no such case. On 16 measured enthalpies of reductive elimination (of H2, CH4, SiH4 or a halogen, mostly from groups 13 and 14), ωB97M-V is off by a mean of 11 kJ/mol (3.7%), and passes the marks that were set beforehand.", "check_of_the_search": "Of 139 random reactions that were searched again, with 2.5 times the effort and other random starts, 0 of 263 species and 2 of 32 saddles came out over 4 kJ/mol lower. The largest fall in a barrier was 41 kJ/mol (13%). The reaction enthalpies moved by a mean of 0.1 kJ/mol (0.04%). That leaves out 1 whose repeat hadn't ended.", "products_less_reactants": {"enthalpy_at_298_K_kJ_per_mol": {"ωB97M-V": 223.5, "PBE0-D3(BJ)": 234.7, "r²SCAN-D4": 226.0, "ωB97M(2)": 224.3, "CCSD(T)": 219.1}, "agreement": "The 5 values agree on its sign. They span 16 kJ/mol, or 7% of ωB97M-V's.", "its_parts_kJ_per_mol": {"ωB97M-V electronic energy": 240.7, "spin–orbit shift": 0.0, "PBE0-D3(BJ) zero-point energy": -19.7, "heating to 298 K": 2.6}, "PBE0-D3(BJ)_entropy_at_298_K_J_per_mol_K": 164, "ωB97M-V_Gibbs_energy_at_1_bar_kJ_per_mol": {"298 K": 175, "500 K": 140, "700 K": 106}, "D3(BJ)_dispersion's_part_of_PBE0's_value_kJ_per_mol": 9.7}, "barrier": {"path": "One step, in the reactant's spin, in which a hydrogen moves from the ligand's β carbon to the centre, through a four-membered ring. No other mechanism was searched, and one may be faster.", "search": "It's the lowest found in 16 tries with the learned potential OrbMol-v2, refined in PBE0-D3(BJ). It was followed downhill to both sides in PBE0-D3(BJ) too.", "check_against_measurements": "This reaction counts as unchecked, as the check had too few cases like it. A check on 9 measured activation energies (of β-hydride elimination from alkyls of B, Al and Ga, and of the decay of SiH4, Si2H6 and GeH4) missed its marks, as only 5 gave a saddle in PBE0. With ωB97M-V added for such saddles, 9 of the same cases give one, and ωB97M-V is off by a mean of 10 kJ/mol (6.3%), and most on Si2H6, whose saddle lies under its products. Its changes between like molecules are 83% off, and too few are clear for a verdict.", "from_the_separate_reactants_to_the_saddle_without_tunnelling": {"enthalpy_at_298_K_kJ_per_mol": {"ωB97M-V": 240.0, "PBE0-D3(BJ)": 235.1, "r²SCAN-D4": 230.2, "ωB97M(2)": 245.4, "CCSD(T)": 246.6}, "agreement": "The 5 values agree on its sign. They span 16 kJ/mol, or 7% of ωB97M-V's.", "its_parts_kJ_per_mol": {"ωB97M-V electronic energy": 253.3, "spin–orbit shift": 0.0, "PBE0-D3(BJ) zero-point energy": -12.2, "heating to 298 K": -1.1}, "PBE0-D3(BJ)_entropy_at_298_K_J_per_mol_K": -9, "ωB97M-V_Gibbs_energy_at_1_bar_kJ_per_mol": {"298 K": 243, "500 K": 244, "700 K": 245}, "D3(BJ)_dispersion's_part_of_PBE0's_value_kJ_per_mol": -1.9}, "saddle_in_PBE0-D3(BJ)": {"imaginary_wavenumber_cm⁻¹": 374, "breaking": [{"bond": "C–H", "length_Å": 1.829, "order": 0.14}, {"bond": "B–N", "length_Å": 1.604, "order": 0.71}], "forming": [{"bond": "B–H", "length_Å": 1.258, "order": 0.73}], "moving_hydrogen's_intrinsic_charge_e": 0.03, "centre's_intrinsic_charge_e": 0.05, "atoms_Å": "B 0.000 0.000 0.000; Cl -0.295 -1.215 1.306; Cl -1.433 0.888 -0.700; C 2.458 1.050 -1.651; C 1.878 0.474 -0.418; N 1.076 1.114 0.420; H 3.391 1.549 -1.368; H 1.791 1.785 -2.100; H 2.705 0.274 -2.374; H 0.511 -0.604 -0.978; H 2.310 -0.452 -0.042; H 0.784 2.017 0.061"}}, "rates": {"method": "Transition-state theory for this one path, with no tunnelling or recrossing. It's capped where the step or its reverse would outrun the collisions of hard spheres 5 Å across. It's the forward rate alone, in the high-pressure limit, so a small molecule at a reactor's pressure can be far slower, and a surface far faster. The rates aren't checked against measurements, and an error of 10 kJ/mol changes one 8-fold at 300 °C. The methods share their entropies, whose error can be tenfold too, and isn't in the spread.", "200 °C": {"log10_of_the_rate_per_s": {"ωB97M-V": -13.9, "PBE0-D3(BJ)": -13.4, "r²SCAN-D4": -12.8, "ωB97M(2)": -14.5, "CCSD(T)": -14.6}, "spread_across_methods_in_powers_of_ten": 1.8, "in_ωB97M-V": {"set_by": "the saddle", "ΔH_kJ_per_mol": 239, "log10_of_the_prefactor_of_exp(−ΔH/RT)_per_s": 12.5}}, "300 °C": {"log10_of_the_rate_per_s": {"ωB97M-V": -9.2, "PBE0-D3(BJ)": -8.8, "r²SCAN-D4": -8.3, "ωB97M(2)": -9.7, "CCSD(T)": -9.8}, "spread_across_methods_in_powers_of_ten": 1.5, "in_ωB97M-V": {"set_by": "the saddle", "ΔH_kJ_per_mol": 239, "log10_of_the_prefactor_of_exp(−ΔH/RT)_per_s": 12.6}}, "400 °C": {"log10_of_the_rate_per_s": {"ωB97M-V": -5.9, "PBE0-D3(BJ)": -5.5, "r²SCAN-D4": -5.1, "ωB97M(2)": -6.3, "CCSD(T)": -6.4}, "spread_across_methods_in_powers_of_ten": 1.3, "in_ωB97M-V": {"set_by": "the saddle", "ΔH_kJ_per_mol": 239, "log10_of_the_prefactor_of_exp(−ΔH/RT)_per_s": 12.6}}}, "species": [{"species": "BCl2(NHEt)", "name": "dichloro(ethylamino)borane", "formula": "C2H6BCl2N", "spin": "singlet", "starts_relaxed": {"by the learned potential": 32, "by DFT, until clearly higher": 2}, "in_PBE0-D3(BJ)": {"bonds_to_the_centre": [{"ligand": "Cl", "count": 2, "distances_Å": {"B–Cl": 1.763}, "bond_order": 1.11, "relaxed_force_constant_N_per_m": 330, "ligand's_intrinsic_charge_e": -0.12}, {"ligand": "NHEt", "count": 1, "distances_Å": {"B–N": 1.383}, "bond_order": 1.34, "relaxed_force_constant_N_per_m": 687, "ligand's_intrinsic_charge_e": 0.01}], "angles_degrees": {"Cl–B–Cl": [119], "Cl–B–N": [119, 122]}, "centre's_charge_e": {"intrinsic": 0.23, "Bader": 2.13}, "dipole_moment_D": 3.13, "highest_filled_level_eV": -7.92, "orbital_gap_eV": 7.56, "zero_point_energy_kJ_per_mol": 239.0, "entropy_at_298_K_J_per_mol_K": 366, "strongest_harmonic_infrared_bands_[cm⁻¹,km/mol]": [[652, 77], [946, 206], [1168, 74], [1327, 128], [1549, 288]], "atoms_Å": "B 0.000 0.000 0.000; Cl 0.650 -1.363 0.911; Cl -1.337 0.923 0.694; C 2.818 0.673 -2.037; C 1.607 -0.238 -1.964; N 0.507 0.360 -1.235; H 3.192 0.897 -1.037; H 2.572 1.618 -2.527; H 3.620 0.199 -2.608; H 1.268 -0.496 -2.971; H 1.866 -1.172 -1.467; H 0.093 1.163 -1.681"}}, {"species": "BHCl2", "name": "dichloroborane", "formula": "HBCl2", "spin": "singlet", "starts_relaxed": {"by the learned potential": 16, "by DFT, until clearly higher": 3}, "in_PBE0-D3(BJ)": {"bonds_to_the_centre": [{"ligand": "H", "count": 1, "distances_Å": {"B–H": 1.186}, "bond_order": 0.95, "relaxed_force_constant_N_per_m": 395, "ligand's_intrinsic_charge_e": 0.03}, {"ligand": "Cl", "count": 2, "distances_Å": {"B–Cl": 1.734}, "bond_order": 1.27, "relaxed_force_constant_N_per_m": 369, "ligand's_intrinsic_charge_e": -0.05}], "angles_degrees": {"Cl–B–Cl": [121], "Cl–B–H": [120]}, "centre's_charge_e": {"intrinsic": 0.07, "Bader": 2.01}, "dipole_moment_D": 0.47, "highest_filled_level_eV": -9.27, "orbital_gap_eV": 7.47, "zero_point_energy_kJ_per_mol": 39.0, "entropy_at_298_K_J_per_mol_K": 268, "strongest_harmonic_infrared_bands_[cm⁻¹,km/mol]": [[745, 27], [783, 9], [911, 177], [1095, 256], [2697, 69]], "atoms_Å": "B 0.000 0.000 0.000; H -0.209 -0.085 -1.164; Cl 1.224 1.085 0.574; Cl -0.923 -0.961 1.110"}}, {"species": "HN=CHMe", "name": "ethanimine", "formula": "C2H5N", "smiles": "CC=N", "spin": "singlet"}], "run_times": ["search over shapes, conformers and spins, with the learned potential OrbMol-v2, 3 runs (4 to 12 atoms): 22 to 96 s each on 4 vCPUs (AMD EPYC).", "PBE0-D3(BJ) relaxations and vibrations, in the DFT code, 3 runs (4 to 12 atoms): 49 to 149 s each on 4 vCPUs (AMD EPYC).", "single points in four functionals, with PBE0's charges and bond orders, in the DFT code, 4 runs (4 to 12 atoms): 21 to 91 s each on 4 vCPUs (AMD EPYC).", "CCSD(T) in a triple-zeta basis, and MP2 in a quadruple-zeta one, in the DFT code, 2 runs (12 atoms): 50 to 70 s each on 16 vCPUs (AMD EPYC, Intel Xeon).", "CCSD(T) in a triple-zeta basis, and MP2 in a quadruple-zeta one, in the DFT code (4 atoms): 15 s on 4 vCPUs (AMD EPYC).", "CCSD(T) in a triple-zeta basis, and MP2 in a quadruple-zeta one, in the DFT code (8 atoms): 14 s on 8 vCPUs (AMD EPYC).", "search for the saddle point, with the learned potential OrbMol-v2 (12 atoms): 192 s on 4 vCPUs (AMD EPYC).", "PBE0-D3(BJ) saddle search and vibrations, in the DFT code (12 atoms): 342 s on 4 vCPUs (AMD EPYC)."]}